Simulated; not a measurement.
{"property": "hyperfine couplings of a paramagnetic defect, as ESR and ENDOR would see them", "host": "4H-SiC", "formula": "SiC", "defect": "Sc on a site of Si next to a vacancy of C", "symbol": "Sc_Si–v_C", "charge": 0, "spin_S": "1/2", "lies_on": "the hexagonal site of C and the quasi-cubic site of Si", "method": "Every coupling is calculated by DFT, and not measured, in the plane-wave PAW program VASP 6.6.1 (a patched build), with the tensors as in Szász, Hornos, Marsman and Gali (Phys. Rev. B 88, 075202). Each is under its method's name: the screened hybrid HSE06; DD-PBE0, an unscreened hybrid with a share of 1/ε∞ = 0.151 of exact exchange (with ε∞ from r²SCAN in our DFT code); the meta-GGA r²SCAN; or the GGA PBEsol. With less exact exchange a trapped carrier tends to spread further. The cell has 160 sites, on r²SCAN's lattice from our DFT code, with the Γ point alone, a cutoff of 400 eV and the PAW files C, Sc_sv and Si_GW. The starting structure and the spin came from an earlier search over sites, shapes and spins, in r²SCAN and HSE06 in our DFT code. HSE06 relaxed it at that spin, aiming at forces under 0.05 eV/Å. Each method was then made self-consistent at that one structure and spin, from HSE06's orbitals. To show the one k-point's error, which is probably smaller in the hybrids, PBEsol was also run on a 2×2×2 Monkhorst–Pack mesh. The contact term includes VASP's perturbative term for the core's polarisation at C and Sc, which VASP finds with a GGA's potential in every method. It leaves out the frozen core's polarisation at Si. The calculation is scalar-relativistic, with no spin–orbit coupling, and so has no g shift and no orbital term. It has no vibrations either. Nuclear spins, moments and abundances are from EasySpin's table, after Stone (IAEA INDC(NDS)-0658 and 0650).", "lab_check": "For nuclei other than transition-metal guests' own, the method passed its check against 73 measured couplings of 45 centres: HSE06's median error in a coupling's size was 7%, with 65 within 30%. DD-PBE0's was 7%, r²SCAN's 10% and PBEsol's 19%. HSE06's median error in 16 measured quadrupole couplings' sizes was 8%, and 58 of 71 centres had the point group of their source's model. Signs weren't checked, and many of the measured values were read from abstracts or from others' tables. Another 8 measured centres have no finished calculation.", "known_error": "In tests in HSE06 on a few centres, the largest coupling of the atom with the most spin changed by up to 7% in a cell twice as large (5 centres, in SiC, AlN, Si₃N₄ and HfO₂), by up to 3% with a higher cutoff and finer grids (9 centres), and by under 1% when relaxed further (10). In the first two of those tests, weaker couplings changed by up to 11% and 6%. All of those were at the Γ point. For five more centres in smaller cells of InGaZnO₄, In₂O₃ and ZnO, three of them at a mean-value point, the higher cutoff and finer grids changed none by over 4%. In narrower gaps the spin reaches further, and the errors are larger: for Se⁺ in Si, in PBEsol, 512 sites on a mesh changed the nearest Si's coupling by about 20%, and a weaker one by over a factor of two. Each PAW file was tested on a few small radicals or free ions, against all-electron X2C in PySCF in the same functional, with the coupling's operator by our own code. Each isotope below has VASP's error in a for the worst test with s-like spin, and for the worst with pure p or d spin, whose a comes from polarisation alone, where there was such a test. Those errors are percentages of the all-electron HSE06 value, and a positive one lies on the side away from zero. With p or d spin, much of r²SCAN's and PBEsol's difference from HSE06 in a is this error in the core's treatment, so b and the atoms' spins compare the functionals more fairly. The field gradients weren't tested in that way. Quadrupole couplings of B, Zn, Ga, Ge and In may be somewhat off. Searching 61 defects again, with three times the random moves, found a lower state at 7 of their 183 stable charges (4%).", "definitions": "Couplings are for H = S·A·I, with the state's whole spin S, and include the sign of the isotope's magnetic moment. The isotropic part a is the contact term. The axial part b is half of the dipolar principal value of largest size, so an axial tensor has a + 2b along its axis and a − b across it. At g = 2, 28.0 MHz splits a line by 1 mT. Vzz is the electric field gradient's principal value of largest size, and η is |Vxx − Vyy|/|Vzz|. In the methods other than HSE06, b and Vzz are from the principal values whose axes lie nearest to HSE06's. An atom's spin is the net spin, in electrons, of all the space that is nearer to it than to any other atom, so a vacancy's is shared among its neighbours. The parts by angular momentum are those within its PAW sphere, which misses much of a diffuse orbital and can take in some of a neighbour's. Places are in Å from the defect's middle. They and the axes are in the Cartesian frame of the primitive cell below. A small v is a vacancy.", "structure_in_HSE06": {"in_words": "One Sc lies 0.36 Å from a 4-fold site of Si, with 4 C at 2.13 to 2.91 Å. A 4-fold site of C is empty, 1.56 Å from the Sc.", "atoms_as_element_x_y_z_spin": ["Sc 0.66 -0.38 0.19 0.16", "Si -0.73 2.17 0.50 0.08", "Si -2.25 -0.45 0.49 0.08", "Si -0.66 0.38 -2.20 0.33", "C 2.57 0.45 -0.25 0.00", "C 0.89 -2.45 -0.25 0.00", "C 0.86 -0.50 2.39 0.00"]}, "spin_on_all_atoms_by_element": {"HSE06": {"C": 0.25, "Sc": 0.16, "Si": 0.6}, "DD-PBE0": {"C": 0.25, "Sc": 0.16, "Si": 0.59}, "r²SCAN": {"C": 0.25, "Sc": 0.15, "Si": 0.6}, "PBEsol": {"C": 0.27, "Sc": 0.16, "Si": 0.57}, "PBEsol on the mesh": {"C": 0.27, "Sc": 0.16, "Si": 0.57}}, "isotopes": {"⁴⁵Sc": {"I": "7/2", "γ/2π_MHz/T": 10.359, "Q_barn": -0.22, "natural_abundance_percent": 100.0, "tests_on_radicals": {"with pure d spin": {"all_electron_a_in_HSE06_MHz": -230, "VASP's_error_percent": {"HSE06": 3, "r²SCAN": -24, "PBEsol": 4}}, "with s-like spin": {"all_electron_a_in_HSE06_MHz": 1569, "VASP's_error_percent": {"HSE06": -4, "r²SCAN": 1, "PBEsol": -4}}, "VASP's_error_in_b_in_HSE06_percent": 13}}, "²⁹Si": {"I": "1/2", "γ/2π_MHz/T": -8.465, "natural_abundance_percent": 4.6832, "tests_on_radicals": {"with s-like spin": {"all_electron_a_in_HSE06_MHz": -416, "VASP's_error_percent": {"HSE06": 1, "r²SCAN": -5, "PBEsol": 2}}, "with pure p spin": {"all_electron_a_in_HSE06_MHz": -145, "VASP's_error_percent": {"HSE06": 3, "r²SCAN": -15, "PBEsol": 8}}, "VASP's_error_in_b_in_HSE06_percent": -1}}, "¹³C": {"I": "1/2", "γ/2π_MHz/T": 10.708, "natural_abundance_percent": 1.07, "tests_on_radicals": {"with s-like spin": {"all_electron_a_in_HSE06_MHz": 288, "VASP's_error_percent": {"HSE06": 1, "r²SCAN": 9, "PBEsol": 5}}, "with pure p spin": {"all_electron_a_in_HSE06_MHz": 83.2, "VASP's_error_percent": {"HSE06": 5, "r²SCAN": 40, "PBEsol": 19}}, "VASP's_error_in_b_in_HSE06_percent": 3}}}, "about_the_shells": "No symmetry was imposed on the runs. The approximate point group has those of the crystal's operations that keep the nearby atoms within 0.07 Å (0.2 Å in a flexible network, if its bonds match), and the main spins and their couplings within 15%, in HSE06 or on a mesh if one was run. Spins and tensors are averaged over it, since the supercell and its k-point often have less symmetry than the defect. Where they split like nuclei by more than that, the group found is too low. A shell is the nuclei of one element that lie about as far from the defect's middle and whose principal values match within about 5% of the largest, by symmetry or by chance. Its values are their mean, and its place, neighbours and axis are those of one of them. Only the defect's own atoms, those with the most spin and the most strongly coupled are given, and none that lies nearly as close to the defect's image in the next cell. The values are for one frozen structure, whose spin can be gathered on fewer atoms than ESR finds. A real centre that hops or tunnels between like distortions shows their average, and one on another of the host's sites may differ.", "approximate_point_group": "Cs", "shells": [{"nucleus": "⁴⁵Sc", "count": 1, "role": "the defect's own", "place_Å": "0.66 -0.38 0.19", "from_the_nearest_atom_with_the_most_spin_Å": 2.84, "neighbours": "4 C at 2.13 to 2.91 Å", "spin_on_each_atom": {"HSE06": 0.156, "DD-PBE0": 0.158, "r²SCAN": 0.154, "PBEsol": 0.157, "PBEsol on the mesh": 0.159}, "spin_in_its_sphere_in_HSE06": {"s": 0.003, "p": 0.013, "d": 0.099}, "core's_part_of_a_in_HSE06_MHz": -15.8, "axial_b_MHz": {"HSE06": 13.2, "DD-PBE0": 13.0, "r²SCAN": 12.9, "PBEsol": 12.4, "PBEsol on the mesh": 12.5}, "principal_values_in_HSE06_MHz": [33.9, -11.9, 0.65], "axis_of_b_in_HSE06": "-0.09 0.05 1.00", "quadrupole_coupling_eQVzz/h_MHz": {"HSE06": -6.75, "DD-PBE0": -6.72, "r²SCAN": -7.1, "PBEsol": -6.14, "PBEsol on the mesh": -6.43}, "η_in_HSE06": 0.74}, {"nucleus": "²⁹Si", "count": 1, "role": "the one with the most spin in HSE06", "place_Å": "-0.66 0.38 -2.20", "neighbours": "3 C at 1.86 to 1.88 Å", "spin_on_each_atom": {"HSE06": 0.328, "DD-PBE0": 0.314, "r²SCAN": 0.328, "PBEsol": 0.276, "PBEsol on the mesh": 0.272}, "spin_in_its_sphere_in_HSE06": {"s": 0.026, "p": 0.125, "d": 0.006}, "isotropic_a_MHz": {"HSE06": -217, "DD-PBE0": -203, "r²SCAN": -248, "PBEsol": -177, "PBEsol on the mesh": -178}, "axial_b_MHz": {"HSE06": -42.4, "DD-PBE0": -40.6, "r²SCAN": -42.0, "PBEsol": -35.7, "PBEsol on the mesh": -35.2}, "principal_values_in_HSE06_MHz": [-302, -176, -174], "axis_of_b_in_HSE06": "0.02 -0.01 1.00"}, {"nucleus": "²⁹Si", "count": 2, "place_Å": "-2.25 -0.45 0.49", "from_the_nearest_atom_with_the_most_spin_Å": 3.23, "neighbours": "3 C at 1.85 to 1.90 Å", "spin_on_each_atom": {"HSE06": 0.078, "DD-PBE0": 0.078, "r²SCAN": 0.078, "PBEsol": 0.077, "PBEsol on the mesh": 0.08}, "spin_in_its_sphere_in_HSE06": {"s": 0.004, "p": 0.021, "d": 0.005}, "isotropic_a_MHz": {"HSE06": -38.7, "DD-PBE0": -37.6, "r²SCAN": -48.0, "PBEsol": -37.3, "PBEsol on the mesh": -35.0}, "axial_b_MHz": {"HSE06": -7.7, "DD-PBE0": -7.67, "r²SCAN": -8.02, "PBEsol": -7.43, "PBEsol on the mesh": -7.95}, "principal_values_in_HSE06_MHz": [-54.1, -32.1, -29.9], "axis_of_b_in_HSE06": "0.82 0.56 -0.11"}, {"nucleus": "¹³C", "count": 1, "place_Å": "0.91 -0.53 -2.70", "from_the_nearest_atom_with_the_most_spin_Å": 1.88, "neighbours": "4 Si at 1.88 to 1.92 Å and 1 Sc at 2.91 Å", "spin_on_each_atom": {"HSE06": 0.069, "DD-PBE0": 0.068, "r²SCAN": 0.067, "PBEsol": 0.064, "PBEsol on the mesh": 0.063}, "spin_in_its_sphere_in_HSE06": {"s": 0.006, "p": 0.033}, "isotropic_a_MHz": {"HSE06": 37.3, "DD-PBE0": 34.7, "r²SCAN": 42.7, "PBEsol": 28.4, "PBEsol on the mesh": 30.8}, "core's_part_of_a_in_HSE06_MHz": -6.11, "axial_b_MHz": {"HSE06": 6.53, "DD-PBE0": 6.41, "r²SCAN": 6.55, "PBEsol": 5.92, "PBEsol on the mesh": 5.76}, "principal_values_in_HSE06_MHz": [50.4, 31.1, 30.5], "axis_of_b_in_HSE06": "-0.49 0.28 0.82"}, {"nucleus": "²⁹Si", "count": 1, "place_Å": "0.89 -0.51 -4.61", "from_the_nearest_atom_with_the_most_spin_Å": 3.0, "neighbours": "4 C at 1.88 to 1.91 Å", "spin_on_each_atom": {"HSE06": 0.023, "DD-PBE0": 0.023, "r²SCAN": 0.023, "PBEsol": 0.022, "PBEsol on the mesh": 0.023}, "spin_in_its_sphere_in_HSE06": {"s": 0.003, "p": 0.008, "d": 0.004}, "isotropic_a_MHz": {"HSE06": -30.6, "DD-PBE0": -29.8, "r²SCAN": -32.4, "PBEsol": -27.7, "PBEsol on the mesh": -28.0}, "axial_b_MHz": {"HSE06": -3.46, "DD-PBE0": -3.36, "r²SCAN": -3.49, "PBEsol": -3.01, "PBEsol on the mesh": -3.05}, "principal_values_in_HSE06_MHz": [-37.5, -27.6, -26.7], "axis_of_b_in_HSE06": "0.19 -0.11 0.97"}, {"nucleus": "¹³C", "count": 2, "place_Å": "-0.67 2.16 2.36", "from_the_nearest_atom_with_the_most_spin_Å": 4.9, "neighbours": "4 Si at 1.87 to 1.90 Å", "spin_on_each_atom": {"HSE06": 0.032, "DD-PBE0": 0.032, "r²SCAN": 0.032, "PBEsol": 0.032, "PBEsol on the mesh": 0.033}, "spin_in_its_sphere_in_HSE06": {"s": 0.003, "p": 0.013}, "isotropic_a_MHz": {"HSE06": 19.4, "DD-PBE0": 18.6, "r²SCAN": 22.3, "PBEsol": 16.8, "PBEsol on the mesh": 14.9}, "core's_part_of_a_in_HSE06_MHz": -2.47, "axial_b_MHz": {"HSE06": 2.86, "DD-PBE0": 2.85, "r²SCAN": 2.93, "PBEsol": 2.78, "PBEsol on the mesh": 3.02}, "principal_values_in_HSE06_MHz": [25.1, 16.6, 16.5], "axis_of_b_in_HSE06": "-0.04 0.39 0.92"}, {"nucleus": "²⁹Si", "count": 2, "place_Å": "-2.20 -0.51 -4.63", "from_the_nearest_atom_with_the_most_spin_Å": 3.01, "neighbours": "4 C at 1.88 to 1.89 Å", "spin_on_each_atom": {"HSE06": 0.012, "DD-PBE0": 0.012, "r²SCAN": 0.012, "PBEsol": 0.013, "PBEsol on the mesh": 0.012}, "spin_in_its_sphere_in_HSE06": {"s": 0.002, "p": 0.004, "d": 0.002}, "isotropic_a_MHz": {"HSE06": -15.9, "DD-PBE0": -15.8, "r²SCAN": -16.9, "PBEsol": -15.6, "PBEsol on the mesh": -16.2}, "axial_b_MHz": {"HSE06": -1.77, "DD-PBE0": -1.76, "r²SCAN": -1.79, "PBEsol": -1.69, "PBEsol on the mesh": -1.54}, "principal_values_in_HSE06_MHz": [-19.4, -14.3, -14.0], "axis_of_b_in_HSE06": "-0.17 -0.09 0.98"}, {"nucleus": "²⁹Si", "count": 2, "place_Å": "-0.66 3.94 2.97", "from_the_nearest_atom_with_the_most_spin_Å": 6.28, "neighbours": "4 C at 1.88 to 1.89 Å", "spin_on_each_atom": {"HSE06": 0.009, "DD-PBE0": 0.01, "r²SCAN": 0.01, "PBEsol": 0.01, "PBEsol on the mesh": 0.01}, "spin_in_its_sphere_in_HSE06": {"s": 0.002, "p": 0.003, "d": 0.001}, "isotropic_a_MHz": {"PBEsol": -14.2, "PBEsol on the mesh": -9.79}, "axial_b_MHz": {"HSE06": -1.17, "DD-PBE0": -1.16, "r²SCAN": -1.27, "PBEsol": -1.11, "PBEsol on the mesh": -1.22}, "principal_values_in_HSE06_MHz": [-16.7, -13.4, -13.0], "axis_of_b_in_HSE06": "-0.03 1.00 -0.01"}], "agreement_between_methods": {"about": "Each is against HSE06. The overlap is 1 − Σ|s − s′|/Σ(|s| + |s′|) over all atoms, and is 1 where their spins are the same. The counts and the mean are over the shells above that have a principal value of 5 MHz or more in HSE06, and the mean is of the changes' sizes, in the principal value whose axis lies nearest to that of HSE06's largest.", "DD-PBE0": {"overlap_of_the_atoms'_spins": 0.98, "shells_with_the_same_sign_of_a": "8 of 8", "same_strongest_shell": true, "mean_change_in_the_largest_principal_value_percent": 3}, "r²SCAN": {"overlap_of_the_atoms'_spins": 0.99, "shells_with_the_same_sign_of_a": "8 of 8", "same_strongest_shell": true, "mean_change_in_the_largest_principal_value_percent": 14}, "PBEsol": {"overlap_of_the_atoms'_spins": 0.94, "shells_with_the_same_sign_of_a": "8 of 8", "same_strongest_shell": true, "mean_change_in_the_largest_principal_value_percent": 9}}, "host_crystal": {"space_group": "P6_3mc", "primitive_cell_Å": ["3.0779 0.0000 0.0000", "-1.5390 2.6655 0.0000", "0.0000 0.0000 10.0772"], "supercell_matrix": [[0, 4, 0], [2, -1, -1], [-5, -2, 0]], "nearest_image_Å": 12.3}, "run_times": ["a rough start in PBEsol or PBEsol+U, an HSE06 relaxation, and the couplings in HSE06 and then in the three other methods, and in PBEsol on a mesh, in VASP (159 atoms): 2,324 s on 16 vCPUs (AMD EPYC)."]}